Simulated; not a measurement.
{"formula": "PdIn6", "space_group": "P4/mmm", "property": "optical response and colour of a metal", "method": {"name": "r²SCAN", "program": "dft", "known_error": "In our tests on 21 metals, its reflectance near 633 nm missed the measured one by 4 percentage points in the median, but by 19 to 28 in copper, TiN and AuAl₂, and in an earlier test by 38 in VN."}, "notes": ["The spectrum is that of independent particles, without local fields or spin–orbit coupling. The free electrons' damping isn't calculated, but taken as 0.1 eV. The transitions between bands are smeared by 0.1 eV, and their lifetimes, which would smooth peaks and dips, are left out.", "A reflectance is a flat surface's at normal incidence, and the colour is that of its mirror reflection in daylight. They and ε are means over polarisations. The film is free-standing and has that mean ε, and the sunlight is AM1.5G. The sphere is far smaller than the wavelength, and a value for a range is a mean over photon energy.", "The lowest plasmon is taken as the first energy at which ε₁ rises through zero with an ε₂ under 2, or under 5 if that zero is sharp. The strongest peak of energy loss can lie far higher. Over 8 eV ε₁ often grazes zero, so the plasmon can be many eV wide, and another zero could have counted. Its energy hasn't been tested against measurement."], "structure": {"cell": {"a": 4.501, "c": 8.479}, "sites": [["Pd", "1a", 0, 0, 0], ["In", "1b", 0, 0, 0.5], ["In", "1d", 0.5, 0.5, 0.5], ["In", "4i", 0, 0.5, 0.1943]], "relaxed_in": "r²SCAN", "starting_structure": "a calculated one from the Alexandria database"}, "values": {"unscreened_plasma_energy_of_free_electrons_eV": 7.6, "least_unscreened_plasma_energy_over_polarisations_eV": 7.11, "polarisation_of_plasmon_and_onset": "none, as they are those of the mean ε", "lowest_plasmon_eV": 11.26, "interband_onset_eV": null, "reflectance_percent": {"450 nm": 86, "550 nm": 86, "633 nm": 86, "650 nm": 87}, "permittivity_at_633_nm": {"ε1": -33, "ε2": 16}, "interband_ε2": {"0.5 eV": 153, "0.75 eV": 110, "1 eV": 66, "1.25 eV": 44, "1.5 eV": 31, "2 eV": 15, "3 eV": 5.0, "5 eV": 2.5}, "plasmonic_quality_−ε1/ε2_at_633_nm": 2.0, "colour_CIELAB": {"L*": 94, "a*": 0, "b*": 1, "C*": 1}, "sunlight_absorbed_by_an_opaque_piece_percent": 14, "daylight_through_a_10_nm_film_percent": 18, "width_of_hyperbolic_range_eV": 0.0, "absorption_of_a_small_sphere_in_water_um2_per_um3": {"400 to 700 nm": 6.6, "700 to 1350 nm": 1.3}, "mean_interband_ε2_from_800_to_2500_nm": 76}, "ground_state": {"method": "r²SCAN", "program": "dft", "energy_above_hull_meV_per_atom": 73, "magnetic_order": "none"}, "notes_on_the_results": {"notes": ["The free electrons' plasma energy is 7.60 eV (7.8 across c and 7.1 along c). With the transitions between bands, the lowest plasmon lies at 11.26 eV, where the mean ε₁ rises through zero and ε₂, with the free electrons' part, is 0.46.", "The mean ε₂ of the transitions between bands is already over 1 at 0.3 eV, the lowest energy that is looked at, so no onset is given. A clear window, in which it stays under 1 just above the plasmon, is looked for only where the plasmon lies under 5 eV.", "At 633 nm, depending on the polarisation, it reflects 85% across c and 88% along c, a contrast of 3 points.", "The absorption of a small sphere of it in water has no strong, clear peak between 0.5 and 5 eV, but rises to 173 μm² per μm³ by 5 eV. The sphere's plasmon needs ε₁ near −3.5 and a small ε₂."]}, "run_times": {"this_property": ["r²SCAN single point with independent-particle optics (7 atoms, 384 k-points, 192-point k-mesh for the optics, 105 bands, k·p interpolation between the k-points): 62 s on 4 vCPUs (AMD EPYC)."]}}